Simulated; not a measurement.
{"formula": "ZnTiO3", "space_group": "R-3c", "property": "elastic stiffness", "method": {"name": "r²SCAN, from the stresses under strains of about 1% with the atoms relaxed, at 0 K", "program": "dft", "known_error": "In our tests of r²SCAN on semiconductors and insulators without moments, the bulk modulus was typically 6% from the measured one (167 crystals), and the shear modulus 4%, mostly too high (57)."}, "notes": ["The constants are the independent ones, in Voigt's notation, with x along a and y in the plane of a and b.", "The first three moduli are a polycrystal's, as Hill's means of Reuss's and Voigt's bounds, and they give the sound speeds and the Debye temperature. The hydrostatic bulk modulus is a single crystal's, in the limit of zero pressure. The minimum conductivity is Cahill's estimate of what vibrations alone would carry in the same solid fully disordered, at high temperature, and isn't the crystal's.", "An elastically stable crystal can still have unstable vibrations.", "The remaining notes are on the crystal's structure and ground state.", "The gap in r²SCAN is typically 20 to 30% too narrow, by our tests."], "structure": {"cell": {"a": 5.123, "c": 13.504}, "sites": [["Zn", "6a", 0, 0, 0.25], ["Ti", "6b", 0, 0, 0], ["O", "18e", 0.376, 0, 0.25]], "relaxed_in": "r²SCAN", "starting_structure": "a guess, made by putting other elements into a known structure and scaling its cell"}, "values": {"bulk_modulus_GPa": 220, "shear_modulus_GPa": 103, "young_modulus_GPa": 266, "poisson_ratio": 0.3, "elastically_stable": true, "elastic_constants_GPa": {"C11": 408, "C12": 193, "C13": 135, "C33": 290, "C44": 101, "C14": -19.1}, "density_g_per_cm3": 5.23, "hydrostatic_bulk_modulus_GPa": 215, "bulk_modulus_bounds_GPa": [215, 226], "shear_modulus_bounds_GPa": [101, 105], "universal_anisotropy_index": 0.24, "bulk_over_shear_modulus": 2.15, "young_moduli_along_x_y_z_GPa": [289, 289, 229], "linear_compressibilities_along_x_y_z_per_TPa": [1.13, 1.13, 2.4], "longitudinal_sound_speed_km_per_s": 8.26, "transverse_sound_speed_km_per_s": 4.43, "mean_sound_speed_km_per_s": 4.94, "debye_temperature_K": 678, "minimum_lattice_thermal_conductivity_W_per_m_K": 2.0}, "measured": ["Measured on ZnTiO3 (R-3): density 5.12 g/cm³ (298 K)."], "ground_state": {"method": "r²SCAN", "program": "dft", "energy_above_hull_meV_per_atom": 67, "magnetic_order": "none"}, "notes_on_the_results": {"notes": ["The remaining notes are on the crystal's structure and ground state.", "Another structure of this formula, one from the Materials Project in space group R-3, lies 58 meV per atom below the crystal."]}, "run_times": {"this_property": ["r²SCAN relaxation in a fixed cell for the elastic constants, 4 runs (10 atoms, 6×6×6 k-mesh): from 8 s (3 steps) to 11 s (4 steps) on 16 vCPUs (AMD EPYC), summing to 39 s."]}}